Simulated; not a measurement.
{"formula": "K2NaInBr4", "space_group": "P2/m", "property": "effective masses", "method": {"name": "r²SCAN+rVV10 without spin–orbit coupling or phonons, as the bare bands' conductivity masses, averaged over each edge's carriers at 300 K", "program": "The DFT code and BoltzTraP2 26.3.1", "known_error": "In our tests against HSE06 with spin–orbit coupling, r²SCAN's mean masses were 8% off for the electrons of 12 semiconductors and 13% off for the holes of nine, which were mostly too light."}, "notes": ["A carrier's mass is the harmonic mean over directions.", "The distance to the next band is the least at one k-point, among the states within 0.1 eV of the edge.", "Spin–orbit coupling on its heavy atoms can change the masses markedly.", "Coordinates of k are in the reciprocal axes of the conventional cell.", "The remaining notes are on the crystal's structure and ground state.", "The gap of a halide in r²SCAN+rVV10 is typically 25 to 35% too narrow, by our tests."], "values": {"electron_mass_mₑ": 0.63, "electron_masses_by_direction_mₑ": {"along b": 0.46, "along c": 0.51, "normal to the bc plane": 1.7}, "electron_density_of_states_mass_mₑ": 0.7, "effective_density_of_conduction_states_at_300_K_per_cm3": 1.5e+19, "conduction_bottom_at": "zone-boundary point k = (0.5, 0, 0)", "distance_to_the_next_conduction_band_eV": 0.96, "hole_mass_mₑ": 2.4, "hole_masses_by_direction_mₑ": {"at 3° from the normal to the ab plane": 1.1, "along b": 5.3, "at 3° from a": 6.3}, "hole_density_of_states_mass_mₑ": 3.3, "effective_density_of_valence_states_at_300_K_per_cm3": 1.5e+20, "valence_top_at": "zone-boundary point k = (0, 0, 0.5)", "distance_to_the_next_valence_band_eV": 1.7}, "structure": {"cell": {"a": 7.772, "b": 4.516, "c": 7.966, "beta": 109.18}, "sites": [["K", "1a", 0, 0, 0], ["K", "1f", 0, 0.5, 0.5], ["Na", "1e", 0.5, 0.5, 0], ["In", "1g", 0.5, 0, 0.5], ["Br", "2m", 0.2663, 0, 0.7694], ["Br", "2n", 0.2575, 0.5, 0.2349]], "relaxed_in": "r²SCAN+rVV10", "starting_structure": "a calculated one from the Alexandria database"}, "ground_state": {"method": "r²SCAN+rVV10", "program": "dft", "energy_above_hull_meV_per_atom": 42, "magnetic_order": "none"}, "run_times": {"this_property": ["r²SCAN+rVV10 single point with band energies, 5 runs (8 atoms, 32 k-points): from 6 s (bands at 261 k-points) to 17 s (bands at 295 k-points) on 16 vCPUs, summing to 56 s.", "BoltzTraP2, band interpolation and Boltzmann transport (8 atoms, 2 bands, 592 irreducible k-points): 5 s on 4 vCPUs (AMD EPYC).", "Together these used 15 vCPU-minutes."]}}